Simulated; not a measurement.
{"formula": "Ba3OS2", "space_group": "P-3m1", "property": "surface energy and band edges", "of": {"face": "(1 0 -1 3)", "termination": "half a plane of O, with Ba at 0.20 Å beneath it as cut"}, "method": {"name": "r²SCAN+rVV10 on a slab, with HSE06 for the band edges that are marked so", "program": "dft", "known_error": "In our tests on ten faces, ionisation energies were on average 0.4 eV off in HSE06 and 0.8 in r²SCAN, and up to 1.1 and 1.7 too low (MgO), and seven faces' affinities 0.3 and 0.4 eV off on average, and up to 0.9 and 1.2; the surface energy is untested."}, "notes": ["The band edges are the crystal's own, and leave out the face's states in the gap.", "The cut leaves half of one plane on each side, and a face that ends in a whole plane can have very different values.", "The cut breaks 7.6 Ba–O (2.87 Å) and 6.1 Ba–S (3.14 Å) bonds per nm², for the two new faces together.", "The slab is bare and stoichiometric. A learned potential (PET-OMat) chose its cut and starting positions, from which r²SCAN+rVV10 relaxed it, with its middle held. A reconstruction may have been missed.", "The remaining notes are on the crystal's structure and ground state.", "The gap in r²SCAN+rVV10 is typically 20 to 30% too narrow, by our tests."], "structure": {"cell": {"a": 4.292, "c": 10.61}, "sites": [["Ba", "1a", 0, 0, 0], ["Ba", "2d", "1/3", "2/3", 0.3632], ["O", "1b", 0, 0, 0.5], ["S", "2d", "1/3", "2/3", 0.8182]], "relaxed_in": "r²SCAN+rVV10", "starting_structure": "a calculated one from the Open Quantum Materials Database", "slab": {"atoms": 84, "thickness_A": 17.9, "surface_cell": {"a": 8.58, "b": 15.54, "gamma": 82.1}}}, "values": {"surface_energy_J_per_m2": 0.53, "ionisation_energy_eV": 4.03, "electron_affinity_eV": 1.63, "ionisation_energy_hse06_eV": 4.38, "electron_affinity_hse06_eV": 1.32, "gap_at_face_eV": 2.2, "filled_surface_states_above_valence_top_eV": 0.2, "tensile_surface_stress_averaged_over_directions_N_per_m": 0.1, "outer_atoms_move_out_from_slab_middle_A": {"O": -0.51}}, "ground_state": {"method": "r²SCAN+rVV10", "program": "dft", "energy_above_hull_meV_per_atom": 77, "magnetic_order": "none"}, "run_times": {"this_property": ["The learned potential PET-OMat, first guess at the structure, which DFT may not use (6 atoms): 9 s on 4 vCPUs (AMD EPYC).", "The learned potential PET-OMat, screening and relaxations of candidate slabs, 3 runs (at most 128 atoms): from 45 s (1 face) to 3.0 min (13 faces) on 16 vCPUs, summing to 5.0 min.", "r²SCAN+rVV10 relaxation in a fixed cell, 8 runs (cell with vacuum): from 27 s (30 atoms, 8 k-points, 6 steps) to 4.2 min (72 atoms, 4 k-points, 8 steps) on 16 vCPUs, summing to 14 min.", "r²SCAN+rVV10 single point, 11 runs (cell with vacuum): from 18 s (60 atoms, 2 k-points) to 2.4 min (72 atoms, 6 k-points) on 16 vCPUs (Intel Xeon), summing to 11 min.", "r²SCAN+rVV10 single point, 4 runs: from 9 s (6 atoms, 80 k-points) to 23 s (30 atoms, 3 k-points, cell with vacuum) on 4 vCPUs (Intel Xeon), summing to 62 s.", "r²SCAN+rVV10 single point with band energies, 4 runs (cell with vacuum): from 1.8 min (42 atoms, 10 k-points, bands at 21 k-points) to 6.0 min (72 atoms, 6 k-points, bands at 17 k-points) on 16 vCPUs (Intel Xeon), summing to 13 min.", "r²SCAN+rVV10 single point with band energies, 2 runs (6 atoms, bands at 1 k-point): 5 s (81 k-points) and 5 s (50 k-points) on 4 vCPUs (Intel Xeon).", "HSE06 single point with band energies (6 atoms, 81 k-points, bands at 1 k-point): 19 s on 16 vCPUs (Intel Xeon).", "HSE06 single point, 4 runs (cell with vacuum): from 56 s (30 atoms, 3 k-points) to 2.9 min (60 atoms, 2 k-points) on 16 vCPUs (Intel Xeon), summing to 8.7 min.", "Together these used 14 vCPU-hours.", "These runs were for 4 cuts of its faces together."]}}